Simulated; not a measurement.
{"formula": "La6FePd2", "space_group": "P2_1/c", "property": "a calculation that gave no result", "of": {"calculation": "a calculation of field gradients", "settings": {"element": "La", "spin_orbit": false}}, "method": {"name": "a calculation of field gradients, for the crystal as relaxed in r²SCAN", "program": "dft"}, "notes": ["The remaining notes are on the crystal's structure and ground state.", "r²SCAN puts the magnetic metals Cr, Fe and Co too low in energy beside many of their compounds, so one that has been made can seem unstable, most of all where that element is among its competing phases.", "r²SCAN can give a metal moments that are too large, or that the real one lacks, and can choose the wrong order."], "caution": "The crystal's structure or ground state is in some doubt; see the notes after the results.", "structure": {"cell": {"a": 6.9, "b": 7.581, "c": 12.197, "beta": 120.74}, "sites": [["La", "4e", 0.1012, 0.0423, 0.2468], ["La", "4e", 0.2407, 0.6841, 0.0692], ["La", "4e", 0.367, 0.1722, 0.0594], ["Fe", "2a", 0, 0, 0], ["Pd", "4e", 0.3212, 0.1111, 0.7674]], "relaxed_in": "r²SCAN", "starting_structure": "a calculated one from the Alexandria database"}, "ground_state": {"method": "r²SCAN", "program": "dft", "energy_above_hull_meV_per_atom": 110, "magnetic_order": "ferromagnetic", "kind_of_order_is_decided_in_this_method": false}, "notes_on_the_results": {"notes": ["The electrons settled in another state when they were calculated again.", "The remaining notes are on the crystal's structure and ground state.", "The magnetic order is undecided, since the lowest states are too close to rank with confidence."]}, "run_times": {"this_calculation": ["r²SCAN single point with electric field gradients, 2 runs (18 atoms, 360 k-points, spin-polarised): 9.0 to 13 min each on 16 vCPUs (AMD EPYC)."]}}